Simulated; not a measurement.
{"material": "amorphous Ga₁₃Se₅₅Te₃₂", "nominal_atomic_percent": {"Ga": 13.0, "Se": 55.0, "Te": 32.0}, "how_its_cells_were_made": "A learned potential (a NEP) cooled 6 melts of about 100 atoms (starting temperature 1200 K) at 0.7 K/ps, under 0.3 GPa, and another, PET-MAD, annealed them. VASP, in r²SCAN+rVV10 without spin, then relaxed each glass's atoms and volume at 0 K. The melts were cooled under a load, which was chosen to bring six trial glasses near their measured densities. So fast a quench leaves more disorder than a real glass has, and the composition may really crystallise or unmix.", "cell": "Number 1 of 6. One cell's values scatter about the glass's.", "atoms_in_the_cell": {"Ga": 12, "Se": 53, "Te": 31}, "structure": {"method": "A learned potential's quench, last relaxed in r²SCAN+rVV10 by our DFT code.", "cubic_cell_side_angstrom": 14.441, "positions_angstrom": {"Ga": [[13.48, 2.05, 5.27], [3.14, 4.43, 14.09], [12.28, 1.51, 1.87], [8.25, 3.91, 14.26], [5.84, 1.71, 13.73], [5.85, 6.01, 1.21], [1.24, 3.11, 2.8], [1.85, 9.28, 12.29], [9.75, 2.31, 4.12], [9.37, 0.97, 14.41], [11.4, 14.12, 4.87], [8.76, 2.07, 11.55]], "Se": [[0.13, 13.66, 12.9], [10.27, 14.16, 9.23], [11.48, 11.86, 5.63], [13.4, 9.06, 7.45], [12.74, 2.87, 10.79], [4.87, 1.11, 8.75], [7.62, 10.33, 9.54], [8.53, 14.18, 12.42], [4.09, 13.08, 1.56], [11.38, 5.92, 5.86], [3.33, 8.1, 7.5], [0.28, 0.73, 6.82], [10.61, 10.47, 12.01], [12.83, 10.96, 12.29], [2.91, 11.48, 12.75], [2.57, 12.28, 7.49], [10.97, 3.4, 2.43], [6.19, 14.04, 12.63], [1.11, 5.06, 12.89], [10.29, 3.0, 13.28], [2.55, 1.22, 3.4], [13.38, 0.23, 3.61], [2.35, 10.19, 4.12], [14.4, 2.32, 0.82], [11.21, 1.79, 6.13], [8.18, 6.94, 11.25], [7.46, 1.92, 1.13], [5.36, 8.16, 2.28], [4.86, 5.93, 13.52], [9.29, 14.34, 3.67], [4.8, 4.39, 2.77], [7.51, 10.22, 13.89], [12.3, 7.42, 2.2], [11.2, 14.15, 0.72], [1.64, 3.97, 8.27], [5.18, 5.08, 6.93], [2.59, 5.03, 2.03], [12.5, 13.91, 9.86], [0.11, 13.33, 0.79], [11.98, 6.93, 12.86], [3.76, 8.59, 11.01], [9.5, 1.98, 9.3], [14.31, 9.63, 10.86], [0.56, 2.52, 10.96], [3.54, 2.04, 14.19], [6.84, 3.42, 12.22], [5.84, 11.97, 2.68], [12.24, 14.22, 12.28], [8.25, 5.87, 1.08], [7.82, 3.46, 4.95], [1.64, 8.22, 14.41], [14.32, 4.13, 4.49], [1.91, 7.16, 5.95]], "Te": [[12.13, 7.61, 10.46], [2.96, 6.25, 10.35], [5.31, 9.36, 6.3], [14.31, 10.78, 3.74], [5.17, 4.84, 9.46], [2.72, 4.63, 6.04], [14.38, 5.98, 9.08], [1.2, 0.13, 9.98], [3.59, 0.96, 11.02], [2.6, 1.3, 5.94], [3.08, 12.48, 4.99], [12.45, 4.11, 8.48], [6.08, 7.21, 4.47], [6.87, 7.85, 9.28], [8.79, 8.19, 4.45], [6.4, 13.55, 8.76], [6.16, 1.53, 4.86], [4.64, 11.33, 8.67], [7.94, 11.97, 1.22], [9.76, 8.61, 13.72], [12.62, 7.98, 4.87], [3.1, 10.69, 0.7], [8.18, 10.82, 5.25], [7.8, 14.08, 6.01], [10.11, 5.61, 9.82], [0.24, 10.64, 0.79], [11.16, 9.57, 1.57], [13.93, 4.87, 0.39], [9.32, 6.84, 7.19], [13.81, 11.4, 6.72], [9.38, 10.92, 7.76]]}}, "density": {"method": "The volume that VASP's r²SCAN+rVV10 gave after the learned potential's quench.", "known_error": "It was about 4% under the measured density in 32 chalcogenide glasses and films.", "g_per_cm3": 4.95}, "thermal_conductivity": {"method": "Calculated by the harmonic theory of Allen and Feldman, in r²SCAN+rVV10 without spin, by our plane-wave PAW DFT code. That relaxed the cell's atoms again at its volume, to 0.003 eV/Å, and found its force constants by perturbation theory, at 420 eV and Γ. They were interpolated to 4×4×4 wavevectors, with the long-ranged forces of the Born charges. A mode's diffusivity sums its couplings to the others by the heat flux, and we gave that sum's delta function a Gaussian's standard deviation of 0.35 meV, which is four spacings of the lower half of the modes. The modes have Bose–Einstein statistics, and the structure is frozen at every temperature. Anharmonicity, the long free paths of sound waves, any electrons' heat and a film's interfaces are left out.", "known_error": "It usually reads low, and it failed its check on changes. For about 35 chalcogenide glasses and films at room temperature, it gave a median of about 0.75 of the measured value, and 0.6 to 1.15 for eight in ten. Most bulk selenides read about 0.7, as did Ge₂Sb₂Te₅, the best-measured film, while one laboratory's films and two Te-rich glasses mostly read high. It followed the changes among bulk Ge–Ga–Se glasses, but among like tellurides it did worse than assuming none. Other temperatures are unchecked, and many such glasses soften or crystallise below 600 K.", "at_300_k_w_per_m_k": 0.135, "along_x_y_and_z_at_300_k_w_per_m_k": [0.154, 0.112, 0.138], "by_temperature_w_per_m_k": {"100 K": 0.125, "150 K": 0.131, "200 K": 0.133, "250 K": 0.134, "300 K": 0.135, "400 K": 0.135, "500 K": 0.136, "600 K": 0.136}}, "dielectric_response": {"method": "Perturbation theory in r²SCAN+rVV10 by our DFT code, on one shifted k-point, with the ions' part from the harmonic modes at Γ. One soft mode can dominate that part in a cell.", "known_error": "These weren't checked against measurements, and defect levels in a quenched cell's gap can inflate them. In 99 chalcogenide cells the electronic constant was a median 6% above that of a method in VASP, and the static one 9%. In this cell, the program warned that the k-points may be too few for this response.", "electronic_dielectric_constant": 10.8, "static_dielectric_constant": 20.7, "mean_born_charges_e": {"Ga": 2.48, "Se": -1.19, "Te": 1.07}}, "run_times": ["r²SCAN+rVV10 relaxation, perturbation theory with a field and Allen–Feldman sums in our DFT code (96 atoms): 3,834 s on 16 vCPUs (AMD EPYC)."]}